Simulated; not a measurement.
{"film": "amorphous InGaZnO₄", "guest": "Sr", "method": "Plane-wave PAW DFT in our DFT code, at Γ, in fixed periodic cells with one added atom of the guest. Many starts were proposed by a learned potential, and r²SCAN found every structure here, with a cutoff of 330 eV, coarse grids and a held total spin. Energies are single points at those structures, with a free spin and the program's search for lower electronic states, in r²SCAN, r²SCAN+rVV10 and PBEsol at 570 eV, and in HSE06 and DD-PBE0 at 510 eV. (The cutoffs are smooth, and the program's warnings quote their upper ends, 10% higher.) Another method may prefer another site, spin or path than r²SCAN's. DD-PBE0 is PBE0 with 1/ε∞ of exact exchange, here 0.25. A full shell with a wide gap was tested for a magnetic state only in r²SCAN. There is no spin–orbit coupling, and no thermal or zero-point term. A cell's highest filled and lowest empty Kohn–Sham levels are given where they lie at the guest, shifted for its images, which can put them outside the gap.", "cells": "The film is modelled by 6 periodic cells, with no surface, which were chosen from 8 for a low energy and a wide gap. First the learned potential PET-MAD-S 1.6 quenched them from the melt at a median rate of about 60 K/ps, with springs to keep hot anions from pairing. r²SCAN, in an earlier build of our DFT code, then aged each by keeping whichever of over 100 local disturbances lowered it, and r²SCAN+rVV10 relaxed it to zero stress. This record uses 3 of them.", "check_against_measurements": "We found no measured energy of solution or charge level to check these against. Ten ions' bonds in silica, two silicate glasses and As₂Se₃ were a mean of 3.7% from those in X-ray absorption, and mostly too long, which missed our mark of 3%. The measured ions have compensating charges nearby, which these lack, and six are in a glass of another composition.", "known_errors": "Cells scatter by a median 0.14 eV, and in 10 trials another seed's first search moved the stablest energy by a mean of 0.15 eV (each about 6% of a typical one), and at worst by 0.65 eV. In cells four times as large, 9 energies at charge +1 moved by a mean of 0.02 eV (about 1%), 16 at +2 by 0.10 eV (2%), and 10 at higher charges by 0.25 eV (5%), and at worst by 0.53 eV. About a tenth of charged sites have a potential that is centred away from the guest, and can be further off. VASP's r²SCAN, at the same structures, differed from 21 energies of solution by a mean of 0.04 eV (1.5%). A search twice as hard found a site over 0.1 eV lower for 16 of 81 charges, and ended that much higher for 3. Real films have rarer and deeper sites, and other defects, than a few small cells do, and their density may differ.", "film_alone": {"atoms_in_a_cell": {"Ga": 15, "In": 15, "O": 60, "Zn": 15}, "density_g_per_cm3": 6.12, "r²SCAN_permittivity_at_Γ_as_a_median_of_three_cells": {"static": 12.6, "optical": 3.97}, "gap_at_Γ_eV": {"r²SCAN": 1.51, "r²SCAN+rVV10": 1.47, "PBEsol": 0.96, "HSE06": 2.66, "DD-PBE0": 3.38}}, "definitions": "An energy of solution is that of moving one atom from its own crystal (fcc Sr, relaxed in each semilocal method on a dense mesh), or from the vacuum, to the lowest site found in a cell. Any electrons go to or from the middle of that method's gap. A real contact sets another Fermi level, and each eV higher adds the charge × 1 eV, so a negative energy needn't mean that the metal dissolves. A charge is the whole cell's, and needn't be the guest's oxidation state. Its images are corrected by Kumagai and Oba's scheme. Charges from 0 to +2 were tried. A learned potential relaxed over 100 starts in a cell, in its voids and its bonds, and at each charge r²SCAN relaxed the lowest few and some others. In cell 1 r²SCAN also started from low sites found there for Ca, Ba and Ag. In cell 2 r²SCAN also started from low sites found there for Cd and Ag. In cell 3 r²SCAN also started from low sites found there for Ba, Cd and Au. The guest replaces no atom, so a slow reaction with the film could end lower. A charge has values only if r²SCAN leaves no loose electron, hole or spin in the film in at least half of the cells, though the film's own bonds may take up or give a pair of electrons. A level under 0 or over the gap lies in a band. Two of the film's atoms count as bonded up to 0.33 Å over their covalent radii's sum, unless both are Si, Ge, B or P and they share two or more N, O or C neighbours. A bond is listed as broken or made only if their distance also changes by over 0.5 Å, and a metal's contacts with metals, Si or Ge aren't listed.", "stablest_charge_at_mid-gap": {"r²SCAN": "+2", "r²SCAN+rVV10": "+2", "PBEsol": "+2", "HSE06": "+2", "DD-PBE0": "+2"}, "its_mean_energy_of_solution_eV": {"from_its_crystal": {"r²SCAN": -6.16, "r²SCAN+rVV10": -6.49, "PBEsol": -6.19}, "from_the_free_atom": {"r²SCAN": -7.99, "r²SCAN+rVV10": -8.47, "PBEsol": -8.0, "HSE06": -7.95, "DD-PBE0": -8.04}}, "methods_agree_on": {"the_sign_from_its_crystal": true, "the_sign_from_the_free_atom": true}, "by_charge": {"+2": {"mean_from_its_crystal_eV": {"r²SCAN": -6.16, "r²SCAN+rVV10": -6.49, "PBEsol": -6.19}, "mean_from_the_free_atom_eV": {"r²SCAN": -7.99, "r²SCAN+rVV10": -8.47, "PBEsol": -8.0, "HSE06": -7.95, "DD-PBE0": -8.04}, "r²SCAN_lowest_sites": {"cell 1": {"from_its_crystal_eV": -6.08, "charge_correction_in_that_eV": 0.63, "film's_bonds_changed": {"broken": {"Ga–O": 1, "In–O": 3, "Zn–O": 1}, "made": {"Ga–O": 1, "In–O": 3, "Zn–O": 1}}, "neighbours_Å": "O 2.40, O 2.47, O 2.50, O 2.62, O 2.73, O 2.84, O 2.97, O 3.04", "guest's_Bader_charge_e": 1.64, "cell's_moment_μB": 0, "atoms_within_3.6_Å_of_the_guest_xyz": "O 1.70 -0.86 1.47; O -1.95 0.04 1.53; O 1.14 1.06 -1.97; O 0.99 -2.04 -1.32; O 1.52 2.23 0.41; O -1.87 2.11 -0.35; O -2.64 -0.75 -1.14; Zn 2.14 1.03 1.81; O -1.34 -2.47 1.18; Ga -2.75 -1.43 0.67; Ga -2.66 1.05 -1.59; In 2.53 -2.33 0.22; Zn -1.13 0.79 3.22; In 2.21 -0.70 -2.63; O 0.78 1.30 3.24"}, "cell 2": {"from_its_crystal_eV": -6.06, "charge_correction_in_that_eV": 0.49, "film's_bonds_changed": {"broken": {"Ga–O": 1, "In–O": 5, "Zn–O": 4}, "made": {"In–O": 5, "Zn–O": 4}}, "neighbours_Å": "O 2.39, O 2.41, O 2.47, O 2.49, O 2.64, O 2.93, O 3.03", "guest's_Bader_charge_e": 1.64, "cell's_moment_μB": 0, "atoms_within_3.6_Å_of_the_guest_xyz": "O -1.83 1.03 1.15; O 1.24 1.39 -1.52; O 2.31 -0.70 0.55; O -1.00 -2.25 0.36; O -1.44 -0.19 -2.21; O -0.04 -0.90 2.78; O 1.35 -1.64 -2.16; Zn 1.72 -1.44 2.20; O -0.85 3.18 -0.64; Zn -1.32 0.84 2.99; Zn -1.74 -1.93 2.18; In -2.13 -2.32 -1.35; In -0.37 2.47 -2.50"}, "cell 3": {"from_its_crystal_eV": -6.34, "charge_correction_in_that_eV": 0.49, "film's_bonds_changed": {"broken": {"Ga–O": 3, "In–O": 2, "Zn–O": 6}, "made": {"Ga–O": 6, "In–O": 1, "Zn–O": 5}}, "neighbours_Å": "O 2.49, O 2.49, O 2.57, O 2.58, O 2.69, O 2.77, O 2.82", "guest's_Bader_charge_e": 1.66, "cell's_moment_μB": 0, "atoms_within_3.6_Å_of_the_guest_xyz": "O 0.59 -2.39 -0.34; O 1.52 0.24 -1.96; O -1.96 -1.63 -0.31; O 1.58 1.90 0.73; O -0.60 -1.59 2.09; O -1.68 1.14 -1.88; O -1.65 0.55 2.21; Ga -2.39 -1.10 1.47; Zn 1.72 2.19 -1.20; Ga 0.28 -3.08 1.46; Ga -0.94 -3.16 -1.20"}}}}, "charges_with_no_value": {"0": "In r²SCAN an electron lies in the film, away from the guest, in most or all of the cells.", "+1": "In r²SCAN an electron lies in the film, away from the guest, in most or all of the cells."}, "run_times": ["the guest's starting places, by geometry alone, 3 runs: 7 s each on 4 vCPUs (AMD EPYC).", "relaxations with a learned potential, and not DFT, 18 runs (106 atoms): 5 to 25 s each on one shared H100.", "relaxations at each charge, in r²SCAN at the searches' cutoff, in our DFT code, 3 runs (106 atoms): 520 to 796 s each on 8 vCPUs (Intel Xeon).", "relaxations at each charge, in r²SCAN at the searches' cutoff, in our DFT code, 4 runs (106 atoms): 2 to 214 s each on 4 vCPUs (AMD EPYC 9755).", "relaxations of the film with the guest taken out, in r²SCAN at the searches' cutoff, in our DFT code, 6 runs (105 atoms): 68 to 522 s each on 4 vCPUs (AMD EPYC 9755, Intel Xeon).", "single points in r²SCAN, with the search for lower states, in our DFT code, 6 runs (105 atoms): 63 to 136 s each on 8 vCPUs (AMD EPYC 9755, Intel Xeon).", "single points in r²SCAN, then r²SCAN+rVV10, then PBEsol, with the search for lower states, in our DFT code, 6 runs (105 to 106 atoms): 70 to 419 s each on 8 vCPUs (AMD EPYC, AMD EPYC 9755, Intel Xeon).", "single points in HSE06, then DD-PBE0, with the search for lower states, in our DFT code, 3 runs (105 atoms): 19 to 26 s each on one H200.", "single points in HSE06, then DD-PBE0, with the search for lower states, in our DFT code, 3 runs (106 atoms): 15 to 28 s each on one H100.", "the free atom in r²SCAN, in our DFT code (1 atoms): 42 s on 8 vCPUs (AMD EPYC).", "the free atom in r²SCAN+rVV10, in our DFT code (1 atoms): 44 s on 8 vCPUs (AMD EPYC).", "the free atom in PBEsol, in our DFT code (1 atoms): 8 s on 8 vCPUs (AMD EPYC).", "the free atom in HSE06, in our DFT code (1 atoms): 36 s on 8 vCPUs (AMD EPYC).", "the free atom in DD-PBE0, in our DFT code (1 atoms): 92 s on 8 vCPUs (Intel Xeon).", "the guest's own crystal, relaxed in r²SCAN, in our DFT code (1 atoms): 41 s on 8 vCPUs (AMD EPYC).", "the guest's own crystal, relaxed in r²SCAN+rVV10, in our DFT code (1 atoms): 44 s on 8 vCPUs (AMD EPYC).", "the guest's own crystal, relaxed in PBEsol, in our DFT code (1 atoms): 12 s on 8 vCPUs (AMD EPYC)."]}